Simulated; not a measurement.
{"formula": "C26H38Cl2N2O4Ru2", "space_group": "P-1", "property": "refractive index and optical absorption", "method": {"name": "r²SCAN+rVV10 by independent particles, moved to HSE06's gap, without excitons, local fields, phonons or spin–orbit coupling", "program": "dft", "known_error": "In our tests on three crystals of molecules or rare-gas atoms the refractive index was 6 to 9% too high, partly because their relaxed cells are denser than the measured ones."}, "notes": ["If this gap lies between the filled and the empty d levels of Ru, excitations within that shell can absorb light far below it.", "The onsets rest on HSE06's gap, which is too narrow in such crystals, and leave out excitons, which lower a real edge and so take back much of that error, or reverse it. In our two tests, that gap lay 0.3 and 0.4 eV above the measured edge of absorption.", "Coordinates of k are in the reciprocal axes of the conventional cell.", "The remaining notes are on the crystal's structure and ground state.", "In a crystal of molecules, the gap in r²SCAN+rVV10 was typically 35 to 45% narrower than by G₀W₀ in our tests."], "caution": "Some of these results are doubtful; see the notes after them.", "values": {"refractive_index_at_long_wavelengths": 1.76, "electronic_permittivity": 3.09, "refractive_index_at_589_nm": 1.8, "refractive_index_at_589_nm_by_polarisation": {"nearly perpendicular to the bc plane": 1.75, "at 41° from b": 1.78, "at 22° from c": 1.85}, "birefringence_at_long_wavelengths": 0.085, "birefringence_at_589_nm": 0.1, "abbe_number": 26, "onset_of_direct_absorption_at_1_per_μm_eV": 3.34, "onset_above_band_gap_eV": 0.02, "onset_of_direct_absorption_at_10_per_μm_eV": 4.55, "direct_absorption_at_589_nm_per_μm": 0, "efficiency_of_an_ideal_solar_cell_0.5_μm_thick_by_direct_absorption_percent": 1.5}, "structure": {"cell": {"a": 8.332, "b": 9.388, "c": 10.225, "alpha": 71.55, "beta": 71.08, "gamma": 64.92}, "sites": [["N", "2i", 0.0521, 0.4818, 0.0492], ["H", "2i", 0.0374, 0.4615, 0.3547], ["H", "2i", 0.043, 0.0898, 0.315], ["H", "2i", 0.1115, 0.9821, 0.0854], ["H", "2i", 0.1199, 0.1241, 0.4413], ["H", "2i", 0.194, 0.029, 0.8111], ["H", "2i", 0.2133, 0.9322, 0.3988], ["H", "2i", 0.253, 0.5306, 0.5396], ["H", "2i", 0.2393, 0.4981, 0.7229], ["H", "2i", 0.3044, 0.2915, 0.4348], ["H", "2i", 0.3488, 0.4714, 0.2439], ["H", "2i", 0.3561, 0.0424, 0.1547], ["H", "2i", 0.3715, 0.1979, 0.732], ["H", "2i", 0.3778, 0.0949, 0.5366], ["H", "2i", 0.423, 0.0927, 0.2774], ["H", "2i", 0.4515, 0.4329, 0.6065], ["H", "2i", 0.4303, 0.8262, -0.0075], ["H", "2i", 0.4967, 0.7555, 0.1563], ["H", "2i", 0.4709, 0.3835, 0.9407], ["H", "2i", 0.521, 0.21, 0.4741], ["Ru", "2i", 0.0671, 0.6812, 0.0863], ["C", "2i", 0.0523, 0.5771, 0.3063], ["C", "2i", 0.0777, 0.1367, 0.7885], ["C", "2i", 0.0971, 0.8702, 0.1502], ["C", "2i", 0.1052, 0.2829, 0.7077], ["C", "2i", 0.1396, 0.3263, 0.0836], ["C", "2i", 0.1618, 0.0615, 0.3554], ["C", "2i", 0.2306, 0.5814, 0.2429], ["C", "2i", 0.2537, 0.7279, 0.1635], ["C", "2i", 0.2962, 0.2827, 0.6512], ["C", "2i", 0.3076, 0.1092, 0.2385], ["C", "2i", 0.3093, 0.4457, 0.6294], ["C", "2i", 0.3805, 0.2153, 0.5164], ["C", "2i", 0.438, 0.7316, 0.0876], ["O", "2i", 0.1359, 0.2226, 0.0299], ["O", "2i", 0.2408, 0.2796, 0.1784], ["Cl", "2i", 0.2633, 0.7048, 0.8504]], "relaxed_in": "r²SCAN+rVV10", "starting_structure": "a measured one from the Crystallography Open Database"}, "ground_state": {"method": "r²SCAN+rVV10", "program": "dft", "energy_above_hull_meV_per_atom": 161, "magnetic_order": "none"}, "notes_on_the_results": {"notes": ["Every transition is moved up by 1.11 eV, which makes the least direct gap 3.34 eV, as in HSE06. The band gap in HSE06 is 3.32 eV, and without phonons nothing is absorbed between the two.", "The transition across r²SCAN+rVV10's least direct gap, at the zone-boundary point k = (0.5, 0, 0.5), is forbidden or nearly so: its Kane energy 2|p|²/m is under 0.01 eV. The first transition at that point whose mean Kane energy is 1 eV or more lies 2.19 eV higher.", "Some polarisation reaches 1 per μm at 3.34 eV, but from 3.77 to 4.08 eV none does, and only at 4.35 eV do they all. The first polarisation lies at 36° from b and the last at 23° from c, 88° apart. In between, the strongest absorption falls back to 0.07 per μm, at 4.04 eV.", "Up to 10 eV, the mean ε₂, smoothed by 0.1 eV, has 6 peaks, of which the lowest in energy and the most prominent are 1.0 at 4.6 eV, 2.8 at 5.6 eV, 3.2 at 7.7 eV and 2.4 at 8.5 eV.", "A weaker band lies below the main absorption, and the onset at 1 per μm may be either's."]}, "run_times": {"this_property": ["HSE06 single point with band energies (74 atoms, 18 k-points, bands at 6 k-points): 49 s on 32 vCPUs (Intel Xeon).", "r²SCAN+rVV10 single point with independent-particle optics (74 atoms, 36 k-points, 290 bands, k·p interpolation between the k-points): 45 s on 16 vCPUs (AMD EPYC).", "r²SCAN+rVV10 single point with independent-particle optics (74 atoms, 36 k-points, 1 k-point for the optics, 104 empty bands): 37 s on 16 vCPUs (AMD EPYC).", "Together these used 48 vCPU-minutes."]}}